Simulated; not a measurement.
{"formula": "CaIrCl6", "space_group": "C2/m", "property": "magnetic ordering temperature, exchange couplings and magnons", "method": {"name": "r²SCAN+rVV10 fit to collinear orders' energies, with a classical Monte Carlo", "program": "The DFT code and UppASD 6.0.2", "known_error": "On insulators in our tests, it came within a quarter of the measured ordering temperature for 8 of 17, and was mostly too high."}, "notes": ["These values belong to the calculated collinear order, which may well not be the real one, and another order would have others.", "The couplings are from the energies of collinear orders, with the relaxed crystal held. 16 runs were made, in cells of up to 32 atoms. The k-meshes have 24 to 60 points.", "The Curie–Weiss temperature is much rougher than an ordering temperature, and can have the wrong sign where couplings compete.", "With the same couplings, quantum spins S would have mean-field and Curie–Weiss temperatures (S + 1)/S times as large as these classical ones.", "The values leave out spin–orbit coupling.", "The remaining notes are on the crystal's structure and ground state.", "Without a U, the gap in r²SCAN+rVV10 of a compound with moments on an open d shell can be several times too narrow.", "The magnetic orders were compared without spin–orbit coupling, which is strong on Ir, and can change which is lowest.", "r²SCAN+rVV10 can choose the wrong magnetic order, or give one to a crystal that really has none."], "caution": "Some of these results are doubtful; see the notes after them.", "structure": {"cell": {"a": 7.726, "b": 9.499, "c": 6.722, "beta": 114.44}, "sites": [["Ca", "2a", 0, 0, 0], ["Ir", "2c", 0, 0, 0.5], ["Cl", "4i", 0.2697, 0, 0.4343], ["Cl", "8j", 0.132, 0.1733, 0.7694]], "relaxed_in": "r²SCAN+rVV10", "starting_structure": "a calculated one from the Alexandria database"}, "values": {"neel_temperature_K": null}, "ground_state": {"method": "r²SCAN+rVV10", "program": "dft", "energy_above_hull_meV_per_atom": 62, "magnetic_order": "antiferromagnetic", "kind_of_order_is_decided_in_this_method": false}, "notes_on_the_results": {"notes": ["The fit is too poor for any of the figures below to be given as a value. Such a misfit comes from couplings of more than two spins, from orbitals that are filled differently in different orders, or from longer couplings than could be fitted.", "They are fitted to E = −Σ J e·e over pairs of unit vectors, so a positive J favours parallel spins. There are 5 couplings, out to 7.9 Å, which take in those of longer bonds. Of the couplings, 3 are too small to tell from none, and taken as none. The fit misses the energies by 0.11 meV per spin, where those energies span 0.73 meV per spin. The spins are Ir 1.0 μB, by the orders' net moments.", "The chief couplings in meV, each with the first atom's number of such neighbours and how their spins lie: Ir–Ir −0.11 (4 at 6.12 Å, opposed), +0.07 (4 at 7.82 Å, parallel).", "All of one atom's couplings add up to: Ir +0.71 meV. In such a sum each counts as positive where it favours this order. In the model, parallel spins lie 0.44 meV per spin above this order, with the structure held.", "In the model this order is stable against every small turn, so no spiral, canting or other order lies lower.", "In a classical Monte Carlo (UppASD) it orders at 2.1 K, against 2.8 K in mean field. The Curie–Weiss temperature is −0.68 K for these classical spins.", "Magnons, by UppASD's linear spin-wave theory without anisotropy: their band is 2.0 meV wide, and long waves travel at 0.81 km/s in the fastest direction and 0.50 in the slowest.", "The remaining notes are on the crystal's structure and ground state.", "The magnetic order is undecided, since the lowest states are too close to rank with confidence.", "The gap depends on the order: in r²SCAN+rVV10 and on the same k-points, another state, with a net moment of 1.0 μB per formula unit, has a gap that is 0.16 eV narrower."]}, "run_times": {"this_property": ["r²SCAN+rVV10 single point, 16 runs (spin-polarised): from 7 s (16 atoms, 48 k-points) to 37 s (32 atoms, 24 k-points) on 16 vCPUs, summing to 5.3 min.", "UppASD, classical Heisenberg Monte Carlo temperature scan with the model's ground state and spin waves (2 spins and 8 couplings per cell, supercells of some thousands of spins): 18 s on 16 vCPUs (AMD EPYC).", "Together these used 89 vCPU-minutes."]}}